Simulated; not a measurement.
{"formula": "Co5CrO12", "space_group": "P-1", "property": "magnetic ordering temperature, exchange couplings and magnons", "method": {"name": "r²SCAN+U+rVV10 (U = 2.3 eV on Co and 1 eV on Cr) fit to collinear orders' energies, with a classical Monte Carlo", "program": "The DFT code and UppASD 6.0.2", "known_error": "On oxides and fluorides with a U it was mostly too low, and came within a quarter of the measured ordering temperature for 7 of 9 in our first test but only 1 of 11 in a second, where it gave 0.1 to 2 times the measured one, and it was far too high for a ferromagnetic iodide."}, "notes": ["These values belong to the calculated collinear order, which may well not be the real one, and another order would have others.", "The couplings are from the energies of collinear orders, with the relaxed crystal held. 21 runs were made, in cells of up to 72 atoms. The k-meshes have 36 to 54 points.", "The Curie–Weiss temperature is much rougher than an ordering temperature, and can have the wrong sign where couplings compete.", "A coupling's neighbours are the number of such pairs that an atom of its first site has, on average.", "With a U the couplings and magnons may still be too strong. Classical spins order too low, which can hide that in the temperature.", "An element's sites are numbered as they come in the structure.", "The remaining notes are on the crystal's structure and ground state.", "In our tests on oxides, the gap in r²SCAN with a U missed measured ones by 0.5 eV on average, and was about as often too wide as too narrow.", "r²SCAN+U+rVV10 can choose the wrong magnetic order, or give one to a crystal that really has none.", "With a U, an order of the d orbitals can distort a crystal far more than it really does."], "caution": "Some of these results are doubtful; see the notes after them.", "values": {"neel_temperature_K": 66, "mean_field_temperature_K": 160, "curie_weiss_temperature_K": 26, "model_keeps_the_order": true, "magnon_bandwidth_meV": 104, "fastest_magnon_speed_km_per_s": 15, "mean_spins_with_what_they_induce_μB": {"Co1": 1.0, "Co3": 1.0, "Co2": 1.0, "Cr": 2.0}, "chief_couplings": [{"pair": "Co2–Cr", "distance_Å": 2.79, "neighbours": 1, "spins": "opposed", "J_meV": -5.1}, {"pair": "Co2–Cr", "distance_Å": 2.83, "neighbours": 1, "spins": "parallel", "J_meV": 11.0}, {"pair": "Co2–Cr", "distance_Å": 2.83, "neighbours": 1, "spins": "parallel", "J_meV": 10.9}, {"pair": "Co1–Co3", "distance_Å": 2.83, "neighbours": 4, "spins": "opposed", "J_meV": -4.9}, {"pair": "Co3–Co3", "distance_Å": 2.83, "neighbours": 1, "spins": "opposed", "J_meV": -5.7}, {"pair": "Co3–Co3", "distance_Å": 2.83, "neighbours": 1, "spins": "opposed", "J_meV": -5.5}, {"pair": "Co2–Co2", "distance_Å": 2.83, "neighbours": 1, "spins": "opposed", "J_meV": -3.3}, {"pair": "Co2–Co2", "distance_Å": 2.83, "neighbours": 1, "spins": "opposed", "J_meV": -3.1}]}, "structure": {"cell": {"a": 4.851, "b": 4.851, "c": 8.863, "alpha": 84.59, "beta": 79.83, "gamma": 61.06}, "sites": [["Co", "1a", 0, 0, 0], ["Co", "2i", 0.1665, 0.6665, 0.5], ["Co", "2i", 0.3333, 0.3334, 0.0001], ["Cr", "1f", 0.5, 0, 0.5], ["O", "2i", 0.0341, 0.668, 0.894], ["O", "2i", 0.1241, 0.3394, 0.6095], ["O", "2i", 0.1961, 0.0064, 0.3917], ["O", "2i", 0.2995, 0.6654, 0.106], ["O", "2i", 0.3674, 0.0015, 0.8936], ["O", "2i", 0.4703, 0.66, 0.6083]], "relaxed_in": "r²SCAN+U+rVV10 (U = 2.3 eV on Co and 1 eV on Cr)", "starting_structure": "a calculated one from the Alexandria database"}, "ground_state": {"method": "r²SCAN+U+rVV10", "program": "dft", "energy_above_hull_meV_per_atom": 224, "magnetic_order": "antiferromagnetic", "kind_of_order_is_decided_in_this_method": false}, "notes_on_the_results": {"notes": ["They are fitted to E = −Σ J e·e over pairs of unit vectors, so a positive J favours parallel spins. There are 16 couplings, out to 4.7 Å, which take in those of longer bonds. Of the couplings, 7 are too small to tell from none, and taken as none. The fit has no separate term for 5 bonds within that reach, the shortest at 4.66 Å, so their couplings are either missing or taken in by others. The fit misses the energies by 0.29 meV per spin, where those energies span 27 meV per spin. So large a misfit could hide weak couplings that matter, so the results are rough.", "All of one atom's couplings add up to: Co1 +19.7, Co3 +21.0, Co2 +33.3, Cr +53.9 meV. In such a sum each counts as positive where it favours this order. In the model, parallel spins lie 16 meV per spin above this order, with the structure held.", "In the model this order is stable against every small turn, so no spiral, canting or other order lies lower.", "In one direction its order has next to no stiffness, since its layers or chains are hardly coupled or since couplings cancel, and a lone layer or chain of such spins never quite orders. So the Monte Carlo's figure is only an estimate: the temperature at which the order spreads across the finite sample that was simulated, or across one of its layers. Whether and where the real crystal orders would depend on its anisotropy and on quantum fluctuations, which are left out.", "The magnons are from linear spin-wave theory without anisotropy. The lowest branch's long waves travel at up to 11 km/s. Another branch, with little or no gap, reaches 15 km/s, by the same theory in our own scripts. The second is taken as the magnons' speed.", "With the same couplings, quantum spins that all had one S would have mean-field and Curie–Weiss temperatures (S + 1)/S times as large as these classical ones. But the model's moments differ in size, and if the real spins do too, no such factor holds.", "The remaining notes are on the crystal's structure and ground state.", "The crystal's relaxation began in space group C2/m with 18 atoms in the primitive cell, and didn't keep that symmetry.", "The magnetic order is undecided, since the lowest states are too close to rank with confidence.", "In rougher runs, whose k-points may differ, another magnetic order lies only 0.3 meV per Co or Cr atom below the one that is given, and has a gap in r²SCAN+U+rVV10 that is about 0.3 eV narrower."]}, "run_times": {"this_property": ["r²SCAN+U+rVV10 single point, 21 runs (spin-polarised): from 16 s (36 atoms, 54 k-points) to 86 s (72 atoms, 36 k-points) on 16 vCPUs (AMD EPYC), summing to 17 min.", "UppASD, classical Heisenberg Monte Carlo temperature scan with the model's ground state and spin waves (12 spins and 28 couplings per cell, supercells of some thousands of spins): 45 s on 16 vCPUs (AMD EPYC).", "Together these used 4.7 vCPU-hours."]}}